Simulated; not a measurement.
{"material": "amorphous Ge₂₆Si₂₅Ag₁₂Se₃₇", "family": "infrared chalcogenide glasses", "design": {"base": "Se", "second": "Ge", "second_percent": 26, "third": "Ag", "third_percent": 12, "fourth": "Si", "fourth_percent": 25}, "nominal_atomic_percent": {"Ag": 12.0, "Ge": 26.0, "Se": 37.0, "Si": 25.0}, "method": "One cell of this glass, which learned potentials quenched from the melt and DFT then relaxed. One cell's values scatter about the glass's. The melts were cooled under a load, which was chosen to bring six trial glasses near their measured densities. So fast a quench leaves more disorder than a real glass has, and the composition may really crystallise or unmix. VASP then calculated the cells in r²SCAN+rVV10 at one k-point, without spin. A cell counts as relaxed if no force is over 0.15 eV/Å. A learned potential proposes how the ions follow a strain or a field, and directions in which it slides are pinned. That can leave one cell's modulus a fifth too high. The moduli are Voigt's averages, an upper bound. Neighbours are counted within 0.4 Å of the sum of their covalent radii but not across four-membered rings, and their means are over the atoms. The mean bond length averages each kind of bond's median. The formation energy is from the elements' crystals and molecules, whose runs had their own cutoff and k-meshes, with no correction. The electrons' responses are plain r²SCAN's. The spectrum is of independent electrons on a finer mesh, with the empty bands raised by HSE06's shift. Tauc's line is fitted where α is 100,000 to 400,000 per cm. The index is at 1550 nm, from that spectrum alone. The index leaves out the defects' absorption, below the Tauc gap or under 0.25 eV in r²SCAN. A nearly gapless cell's index can be a fifth from the others'.", "check_against_measurements": {"summary": "Against measurements on chalcogenide films and glasses, this method's mean error, and its root-mean-square error in a change, were: density 3% low and 4% (32 cases, and 1 with no value); Young's modulus 14% low and 20% (32 cases); index 7% high and 11% (18 cases); dielectric constant κ 4% high and 24% (8 cases, and 2 with no value); Tauc gap 22% low and 29% (27 cases). Over amorphous materials of all sorts, they were 1% high and 2% for 50 bond lengths, and 1% high and 13% for 53 coordination numbers. Between like materials the Tauc gap did no better than predicting no change. There were too few cases to judge dielectric constant κ. No formation energy or thermal conductivity was compared.", "properties": {"density": {"bar": "met", "least_change_taken_as_resolved": "10%"}, "Young's modulus": {"bar": "missed, with an error in a change of 20%, against a bar of 13% and 44% for predicting no change", "least_change_taken_as_resolved": "22%"}, "refractive index": {"bar": "missed, with an error in a change of 11%, against a bar of 3.5% and 22% for predicting no change", "least_change_taken_as_resolved": "13%"}, "mean bond length": {"bar": "missed, with an error in a change of 2.7% among films, against a bar of 2% and 22% for predicting no change", "least_change_taken_as_resolved": "4%"}, "mean coordination number": {"bar": "missed, with an error in a change of 13% (15% among films), against a bar of 10% and 69% for predicting no change", "least_change_taken_as_resolved": "17%"}}, "failed": {"Tauc gap, between like materials": "an error in a change of 29%, against a bar of 9% and 24% for predicting no change"}}, "atoms_in_the_cell": {"Ag": 12, "Ge": 26, "Se": 37, "Si": 25}, "density_g_per_cm3": 4.825, "youngs_modulus_gpa": 44.88, "mean_coordination": 3.76, "mean_bond_length_angstrom": 2.504, "formation_energy_ev_per_atom": -0.019, "refractive_index": 4.031, "tauc_gap_ev": 0.512, "bulk_modulus_gpa": 37.142, "shear_modulus_gpa": 17.28, "hse06_gap_between_levels_at_gamma_ev": 0.321, "failures": ["It gave no response to a field. Its gap in r²SCAN is under 0.25 eV, which is too narrow for a finite field."], "structure_from_the_learned_potential": {"cubic_cell_side_angstrom": 13.218, "positions_angstrom": {"Ag": [[4.128, 0.406, 4.159], [7.426, 7.961, 3.817], [5.115, 1.836, 11.665], [12.032, 9.665, 0.928], [12.021, 3.079, 1.011], [12.686, 6.108, 7.949], [11.266, 4.976, 9.984], [4.091, 2.133, 9.197], [10.361, 9.965, 9.189], [7.607, 9.629, 6.026], [5.202, 6.266, 3.465], [13.022, 4.846, 12.11]], "Ge": [[3.851, 2.379, 2.503], [1.554, 7.847, 0.719], [11.101, 7.337, 5.947], [12.533, 12.756, 7.925], [7.134, 6.817, 6.09], [9.706, 6.347, 2.14], [11.796, 11.787, 4.715], [4.134, 10.731, 12.871], [3.796, 11.194, 4.846], [13.087, 0.37, 0.51], [11.999, 1.906, 8.651], [0.878, 11.038, 8.741], [11.082, 7.641, 12.65], [9.949, 8.833, 2.293], [1.868, 11.095, 6.446], [3.164, 1.361, 0.277], [9.683, 1.843, 11.932], [3.664, 3.852, 5.779], [6.078, 9.626, 0.857], [8.498, 10.337, 0.797], [8.802, 4.034, 12.507], [10.746, 5.204, 0.204], [0.131, 11.343, 12.033], [4.243, 12.61, 11.187], [5.037, 9.607, 6.207], [10.522, 11.635, 13.137]], "Se": [[0.723, 9.214, 5.367], [5.908, 9.975, 3.176], [10.766, 11.453, 7.017], [0.168, 3.009, 3.283], [1.792, 12.523, 10.406], [4.363, 12.622, 1.442], [1.824, 3.32, 9.265], [11.678, 7.917, 10.08], [4.334, 1.518, 6.563], [2.019, 6.274, 12.117], [5.031, 5.303, 9.152], [4.878, 11.943, 8.939], [3.308, 4.762, 2.087], [9.593, 1.432, 8.462], [3.296, 8.106, 2.387], [1.896, 6.965, 8.323], [6.18, 4.519, 5.492], [7.391, 12.471, 6.604], [8.247, 2.883, 3.205], [4.066, 7.349, 5.838], [13.176, 6.633, 2.017], [10.618, 5.452, 4.319], [8.697, 8.38, 12.252], [10.338, 12.068, 10.748], [7.789, 12.552, 2.711], [9.916, 9.218, 4.733], [0.568, 13.114, 5.834], [5.586, 5.974, 12.41], [0.973, 10.959, 2.265], [7.021, 12.456, 12.195], [7.538, 9.686, 9.059], [10.685, 0.86, 4.62], [9.181, 6.465, 7.356], [4.149, 8.804, 10.699], [8.632, 5.135, 10.361], [1.089, 5.65, 5.243], [0.462, 2.096, 12.089]], "Si": [[7.86, 2.934, 5.533], [3.042, 4.792, 8.102], [6.774, 4.454, 0.477], [6.512, 0.276, 0.989], [1.747, 10.244, 0.218], [5.636, 2.445, 0.852], [1.283, 5.036, 3.046], [7.193, 12.002, 8.872], [6.591, 1.903, 9.401], [2.054, 7.864, 10.418], [8.331, 0.365, 10.377], [12.498, 4.23, 5.088], [11.69, 3.914, 7.284], [10.596, 0.785, 0.656], [6.627, 1.405, 7.004], [0.236, 9.411, 10.409], [11.751, 2.702, 10.916], [9.346, 4.13, 6.952], [5.272, 9.216, 8.596], [6.931, 7.436, 0.324], [2.264, 9.699, 3.732], [5.432, 7.033, 7.734], [9.462, 0.96, 2.743], [7.342, 6.017, 2.123], [8.28, 3.405, 8.894]]}}, "structure_relaxed_by_dft": {"cubic_cell_side_angstrom": 13.281, "positions_angstrom": {"Ag": [[4.212, 0.369, 4.151], [7.348, 7.902, 3.762], [5.292, 2.05, 11.693], [11.982, 9.63, 1.068], [12.124, 3.121, 1.001], [12.664, 6.233, 7.951], [11.336, 5.002, 9.986], [4.205, 2.016, 9.231], [10.191, 9.938, 9.156], [7.664, 9.745, 5.844], [5.278, 6.006, 3.404], [13.088, 4.864, 12.075]], "Ge": [[3.666, 2.321, 2.498], [1.615, 7.848, 0.746], [11.105, 7.443, 6.016], [12.663, 12.851, 7.936], [7.064, 7.036, 6.156], [9.793, 6.4, 2.11], [11.907, 11.795, 4.807], [4.124, 10.743, 12.884], [3.984, 11.157, 4.688], [13.156, 0.414, 0.642], [12.13, 1.957, 8.7], [0.899, 11.09, 8.775], [11.099, 7.664, 12.772], [9.739, 8.899, 2.283], [2.027, 11.153, 6.498], [3.307, 1.454, 0.151], [9.816, 1.852, 11.948], [3.715, 3.778, 5.777], [6.102, 9.686, 0.806], [8.458, 10.558, 0.62], [8.876, 4.031, 12.563], [10.846, 5.212, 0.17], [0.131, 11.382, 12.157], [4.147, 12.735, 11.306], [5.126, 9.652, 6.269], [10.692, 11.675, 13.119]], "Se": [[0.791, 9.278, 5.453], [5.978, 10.054, 3.161], [10.874, 11.504, 7.099], [0.091, 3.068, 3.34], [1.689, 12.635, 10.511], [4.337, 12.707, 1.402], [1.915, 3.19, 9.293], [11.676, 8.017, 10.121], [4.447, 1.464, 6.526], [1.998, 6.293, 12.182], [5.053, 5.272, 9.174], [4.795, 12.033, 9.024], [3.261, 4.76, 2.065], [9.686, 1.445, 8.503], [3.32, 8.048, 2.45], [1.869, 6.92, 8.41], [6.205, 4.526, 5.571], [7.427, 12.458, 6.711], [8.416, 2.945, 3.193], [4.091, 7.403, 5.933], [13.216, 6.715, 2.044], [10.632, 5.573, 4.389], [8.747, 8.427, 12.303], [10.32, 12.076, 10.716], [7.83, 12.659, 2.723], [10.032, 9.378, 4.646], [0.653, 13.182, 5.865], [5.593, 5.943, 12.501], [0.904, 10.879, 2.299], [7.105, 12.573, 12.284], [7.406, 9.742, 9.414], [10.719, 0.805, 4.655], [9.164, 6.536, 7.399], [4.105, 8.816, 10.81], [8.696, 5.137, 10.393], [1.112, 5.68, 5.283], [0.504, 2.077, 12.217]], "Si": [[7.891, 2.96, 5.527], [3.062, 4.754, 8.128], [6.825, 4.413, 0.471], [6.499, 0.292, 1.015], [1.772, 10.234, 0.241], [5.638, 2.452, 0.926], [1.255, 5.088, 3.069], [7.149, 12.029, 9.019], [6.705, 1.93, 9.441], [2.009, 7.894, 10.478], [8.404, 0.4, 10.402], [12.529, 4.345, 5.121], [11.715, 3.971, 7.313], [10.675, 0.79, 0.642], [6.739, 1.379, 7.038], [0.196, 9.47, 10.46], [11.891, 2.756, 10.982], [9.369, 4.209, 6.928], [5.196, 9.317, 8.691], [6.956, 7.456, 0.296], [2.287, 9.675, 3.757], [5.41, 7.116, 7.857], [9.544, 0.965, 2.743], [7.42, 6.038, 2.072], [8.382, 3.423, 8.899]]}}, "run_times": ["melt and quench on the learned potential PET-MAD-S 1.6 (with VASP's single points, to correct its pressure), 6 runs (100 atoms): 5,551 to 8,156 s each on 4 vCPUs (AMD EPYC).", "r²SCAN+rVV10 relaxation in VASP, 6 runs (100 atoms): 477 to 1,130 s each on 16 vCPUs (AMD EPYC).", "r²SCAN response to a field in VASP, with no result, 3 runs: 96 to 108 s each on 16 vCPUs (AMD EPYC, Intel Xeon).", "r²SCAN+rVV10 elastic constants in VASP, 6 runs (100 atoms): 584 to 996 s each on 16 vCPUs (AMD EPYC, Intel Xeon).", "HSE06 levels in VASP, 4 runs (100 atoms): 170 to 299 s each on 16 vCPUs (AMD EPYC).", "r²SCAN optical spectrum in VASP, 4 runs (100 atoms): 407 to 754 s each on 16 vCPUs (AMD EPYC).", "r²SCAN response to a field in VASP (100 atoms): 4,167 s on 16 vCPUs (AMD EPYC).", "r²SCAN+rVV10 force constants in VASP (100 atoms): 693 s on 16 vCPUs (AMD EPYC)."]}